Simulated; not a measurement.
{"formula": "LiAcNI", "space_group": "R3m", "property": "relaxed structure and formation energy", "method": {"name": "r²SCAN+rVV10", "program": "dft", "known_error": "On compounds with a large volume per atom in our tests, it missed measured formation enthalpies by 0.06 eV per atom and volumes by 1.7% on average."}, "notes": ["A learned potential took the relaxation's first steps, and DFT finished it. No distortion of lower symmetry was looked for, except any that an order of spins or orbitals brings, so the crystal may be unstable against one.", "The values with spin–orbit coupling rest on a further run, with no atom moved. All the others leave it out.", "The hull is built from a list of measured and predicted phases of these elements, in the same method. Most of those were relaxed by a learned potential and then loosely by DFT, which in a few left the potential's cell as it was.", "The formation energy is relative to bcc Li, fcc Ac, N₂ molecules and solid I₂.", "Our list of phases has no other structure of this formula, so none was compared.", "Actinium has no stable isotope, so this crystal is radioactive.", "The gap in r²SCAN+rVV10 is typically 20 to 30% too narrow, by our tests.", "With spin–orbit coupling a gap in r²SCAN+rVV10 is usually too narrow, so it needn't be nearer the real one than the gap without."], "values": {"formation_energy_eV_per_atom": -1.333, "energy_above_hull_meV_per_atom": 26, "cohesive_energy_eV_per_atom": 4.26, "band_gap_eV": 1.89, "gap_is_direct": false, "least_direct_gap_eV": 2.47, "density_g_per_cm3": 6.18, "volume_Å3_per_atom": 25.17, "magnetic_order": "none", "formation_energy_with_spin_orbit_eV_per_atom": -1.327, "band_gap_with_spin_orbit_eV": 1.74, "least_direct_gap_with_spin_orbit_eV": 2.36, "dimensions_of_bonding": 3, "is_polar": true, "nearest_neighbours_Å": {"Li–N": 1.88, "Ac–N": 2.46, "Li–I": 2.77}, "neighbours": {"Li": "1 N at 1.88 Å and 3 I at 2.77 Å [LiNI₃ tetrahedron, angles 95 to 122°]", "Ac": "3 N at 2.46 Å, 3 Li at 3.50 Å and 3 I at 3.74 Å [1 more I at 4.04 Å]", "N": "1 Li at 1.88 Å and 3 Ac at 2.46 Å", "I": "3 Li at 2.77 Å and 3 Ac at 3.74 Å"}, "lowest_mixture_of_other_formulas": [{"formula": "AcN", "space_group": "Fm-3m", "share_of_atoms": 0.5, "formation_energy_eV_per_atom": -1.354, "structure_is_by_analogy": true}, {"formula": "LiI", "space_group": "Fm-3m", "share_of_atoms": 0.5, "formation_energy_eV_per_atom": -1.365, "structure_is_from": "the Materials Project"}], "energy_above_that_mixture_meV_per_atom": 26}, "structure": {"cell": {"a": 4.092, "c": 20.83}, "sites": [["Li", "3a", 0, 0, 0], ["Ac", "3a", 0, 0, 0.4575], ["N", "3a", 0, 0, 0.0904], ["I", "3a", 0, 0, 0.2635]], "relaxed_in": "r²SCAN+rVV10", "before_relaxation": {"source": "a calculated one from the Alexandria database", "space_group": "R3m", "cell": {"a": 4.117, "c": 21.193}, "sites": [["Li", "3a", 0, 0, 0], ["Ac", "3a", 0, 0, 0.4568], ["N", "3a", 0, 0, 0.0909], ["I", "3a", 0, 0, 0.2633]]}}, "notes_on_the_results": {"notes": ["Through its 1 N and 3 I, Li shares edges with 3 Ac, and corners with 6 Li (Li–I–Li 95°) and 6 Ac. Through its 3 N and 3 I, Ac shares edges with 3 Li and 6 Ac, and corners with 6 Li.", "No moments survive from a start with parallel spins.", "The band gap is indirect, from a point near k = (0.44, 0.09, 0.56) to Γ. The least direct gap lies at the zone-boundary point k = (0.5, 0, 0.5). Here k is in the reciprocal axes of the conventional cell."]}, "run_times": {"relaxation_and_ground_state": ["The learned potential PET-MAD, first guess at the structure, which DFT may not use (4 atoms): 14 s on 4 vCPUs (AMD EPYC).", "r²SCAN+rVV10 single point, 3 runs (4 atoms): from 19 s (64 k-points) to 62 s (108 k-points, spin-polarised) on 4 vCPUs (Intel Xeon), summing to 1.8 min.", "r²SCAN+rVV10 relaxation (4 atoms, 108 k-points, 8 steps): 89 s on 4 vCPUs (Intel Xeon).", "r²SCAN+rVV10 single point with band energies, 3 runs (4 atoms, 108 k-points): from 18 s (bands at 68 k-points) to 30 s (bands at 35 k-points) on 4 vCPUs (Intel Xeon), summing to 75 s.", "r²SCAN+rVV10+SOC single point with band energies (4 atoms, 64 k-points, bands at 10 k-points): 46 s on 4 vCPUs (Intel Xeon).", "r²SCAN+rVV10+SOC single point with band energies (4 atoms, 64 k-points, with a search for the band edges over many further k-points): 16 s on 16 vCPUs (AMD EPYC).", "Together these used 26 vCPU-minutes."]}}